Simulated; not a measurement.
{"formula": "ZnCr2S4", "space_group": "Fd-3m", "property": "a calculation that gave no result", "of": "the optical frequencies, with the atoms that move in each", "method": {"name": "lattice dynamics at Γ, starting from the crystal as relaxed in r²SCAN-L", "program": "VASP 6.6.1", "in_general": "The harmonic frequencies at the zone centre of the primitive cell are calculated in the ground state's own method and magnetic order, for a metal or an insulator. They leave out the longitudinal shift, anharmonicity and the rest of the zone, so they can't show that a crystal is stable. Against 15 or more crystals' measurements, r²SCAN's and HSE06's highest frequency was typically 2 or 3% off, more if soft. Our DFT code gives the force constants, or VASP the forces on displaced atoms, from which our own scripts take them. The scripts impose the crystal's symmetry and the acoustic sum rule, and find the modes."}, "notes": ["Its times may leave out other runs that it had begun."], "structure": {"origin_choice": 2, "cell": {"a": 9.997}, "sites": [["Zn", "8a", 0.125, 0.125, 0.125], ["Cr", "16d", 0.5, 0.5, 0.5], ["S", "32e", 0.2596, 0.2596, 0.2596]], "relaxed_in": "r²SCAN-L", "starting_structure": "a measured one from the Crystallography Open Database"}, "notes_on_the_results": {"notes": ["The electrons did not reach self-consistency in VASP."]}, "run_times": {"this_calculation": ["VASP, r²SCAN-L forces in one displaced cell for Γ phonons, with its SCF unconverged (28 atoms, 54 k-points, spin-polarised): 91 min on 16 vCPUs (AMD EPYC)."]}}